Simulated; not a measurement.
{"formula": "TlMgGaF6", "space_group": "Imma", "property": "spin–orbit splittings at the band edges", "method": {"name": "r²SCAN with spin–orbit coupling", "program": "dft", "known_error": "In our tests on 11 semiconductors with no atom heavier than tellurium, r²SCAN's split-off energies were typically 5% under the measured ones (in Carrier and Wei, arXiv:cond-mat/0403409), while its gaps are usually too narrow, and its spin splittings have had only one test against measurement (Sakano et al., arXiv:1205.3005)."}, "notes": ["The bands, and so the gap, were made self-consistent with spin–orbit coupling, with no atom moved.", "The crystal has an inversion, which with time reversal keeps every level twofold, so no band's spins are split.", "Coordinates of k are in the reciprocal axes of the conventional cell.", "The remaining notes are on the crystal's structure and ground state.", "Without spin–orbit coupling, the gap in r²SCAN of a halide of Tl or Pb is typically about 10% too narrow.", "With spin–orbit coupling a gap in r²SCAN is usually too narrow, so it needn't be nearer the real one than the gap without."], "structure": {"cell": {"a": 7.143, "b": 7.236, "c": 10.182}, "sites": [["Tl", "4e", 0, 0.25, 0.587], ["Mg", "4c", 0.25, 0.25, 0.25], ["Ga", "4a", 0, 0, 0], ["F", "4e", 0, 0.25, 0.3261], ["F", "4e", 0, 0.25, 0.9361], ["F", "16j", 0.1889, 0.0536, 0.1212]], "relaxed_in": "r²SCAN", "starting_structure": "a calculated one from the Alexandria database"}, "values": {"r²SCAN_gap_without_the_coupling_eV": 5.91, "r²SCAN_gap_with_the_coupling_eV": 5.55, "valence_top_at": "near k = (0.25, 0, 1)", "conduction_bottom_at": "near k = (0, 0.17, 1)", "valence_spin_splitting_meV": 0, "valence_spin_splitting_coefficient_α_eV_Å": 0, "conduction_spin_splitting_meV": 0, "conduction_spin_splitting_coefficient_α_eV_Å": 0}, "ground_state": {"method": "r²SCAN", "program": "dft", "energy_above_hull_meV_per_atom": 0, "magnetic_order": "none"}, "notes_on_the_results": {"notes": ["Without the coupling, neither edge is a threefold level that lies clear of the other bands, so no split-off energy is given."]}, "run_times": {"this_property": ["r²SCAN+SOC single point with band energies (18 atoms, 48 k-points, with a search for the band edges over many further k-points): 15 s on 16 vCPUs (AMD EPYC)."]}}